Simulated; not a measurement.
{"formula": "Mg2TaPt3Sb3", "space_group": "Cc", "property": "refractive index and optical absorption", "method": {"name": "r²SCAN by independent particles, moved to HSE06's gap, without excitons, local fields, phonons or spin–orbit coupling", "program": "dft", "known_error": "In our tests on 54 crystals with direct gaps over 1.2 eV, it missed the refractive index measured below the gap by 3% on average, while Abbe numbers were about a quarter too high, and absorption near the edge was often only half the measured."}, "notes": ["If p, d or f levels of Pt and Sb form a band edge, spin–orbit coupling mixes them, which can brighten a weak or forbidden transition, though not one that parity forbids, and can shrink the spread between polarisations.", "The onsets share the error of HSE06's gap. In our tests on nine compounds of Pd, Pt or Ir without moments, none an oxide, fluoride or chloride, HSE06 missed the measured gap by 0.3 eV on average, either way.", "The remaining notes are on the crystal's structure and ground state.", "The ground state's band edges weren't searched for again with spin–orbit coupling, so its gap with that may be too wide. The ground state's two gaps alone don't show whether spin–orbit coupling has inverted the bands."], "caution": "Some of these results are doubtful; see the notes after them.", "values": {"refractive_index_at_long_wavelengths": 4.48, "electronic_permittivity": 20.1, "refractive_index_at_589_nm": 4.44, "refractive_index_at_589_nm_by_polarisation": {"at 11° from a": 4.31, "along b": 4.45, "at 31° from c": 4.57}, "birefringence_at_long_wavelengths": 0.19, "birefringence_at_589_nm": 0.259, "abbe_number": null, "onset_of_direct_absorption_at_1_per_μm_eV": 0.56, "onset_above_band_gap_eV": 0.12, "onset_of_direct_absorption_at_10_per_μm_eV": 1.15, "direct_absorption_at_589_nm_per_μm": 31, "efficiency_of_an_ideal_solar_cell_0.5_μm_thick_by_direct_absorption_percent": 11.3}, "structure": {"cell": {"a": 7.7, "b": 13.325, "c": 7.707, "beta": 109.57}, "sites": [["Mg", "4a", 0, 0.0834, 0], ["Mg", "4a", 0.0059, 0.2519, 0.5007], ["Ta", "4a", 0.0054, 0.4174, 0.0018], ["Pt", "4a", 0.3628, 0.416, 0.1215], ["Pt", "4a", 0.3855, 0.2409, 0.6226], ["Pt", "4a", 0.3906, 0.0744, 0.1376], ["Sb", "4a", 0.2429, 0.085, 0.7559], ["Sb", "4a", 0.2567, 0.2462, 0.2503], ["Sb", "4a", 0.2635, 0.4114, 0.7489]], "relaxed_in": "r²SCAN", "starting_structure": "a calculated one from the Open Quantum Materials Database"}, "ground_state": {"method": "r²SCAN", "program": "dft", "energy_above_hull_meV_per_atom": 0, "magnetic_order": "none"}, "notes_on_the_results": {"notes": ["Every transition is moved up by 0.21 eV, which makes the least direct gap 0.44 eV, as in HSE06. That is also its band gap.", "The transition across r²SCAN's least direct gap, at Γ, is weak: its Kane energy 2|p|²/m is 0.75 eV, as a mean over polarisations. The first transition at that point whose mean Kane energy is 1 eV or more lies 0.18 eV higher.", "Some polarisation reaches 1 per μm at 0.46 eV, and at 0.64 eV all of them do, a spread of 0.18 eV. The first polarisation lies at 14° from c and the last nearly perpendicular to the bc plane, 85° apart.", "Up to 7 eV, the mean ε₂, smoothed by 0.1 eV, has a peak of 19 at 2.7 eV.", "Light of 589 nm lies above the direct gap, so the index there is the real part of a complex one, which we haven't tested and which can change fast with the wavelength. The mean index doesn't rise from 656 nm to 486, where it is 4.67 and 4.41, so it has no Abbe number.", "Sunlight (AM1.5G) offers 66.8 mA/cm² above the band gap of 0.44 eV, of which a film 500 nm thick on a mirror, with no reflection at its front, absorbs 64.6. With only the radiative loss of a perfect absorber with that gap, a film's efficiency would be 11.3%.", "Spin–orbit coupling, which is left out, narrows the least direct gap by 0.10 eV, and may move the onsets by as much.", "Spin–orbit coupling may invert these bands, which would make this spectrum's edge false.", "The remaining notes are on the crystal's structure and ground state.", "Without spin–orbit coupling, a narrow gap in r²SCAN of a compound of Sb, Te, Hg or Tl can be too wide as well as too narrow."]}, "run_times": {"this_property": ["HSE06 single point with band energies, 2 runs (18 atoms, 36 k-points): 50 s (bands at 1 k-point) and 75 s (bands at 5 k-points) on 16 vCPUs (AMD EPYC).", "r²SCAN single point with independent-particle optics (18 atoms, 100 k-points, 244 bands, k·p interpolation between the k-points): 86 s on 16 vCPUs (AMD EPYC).", "r²SCAN single point with independent-particle optics (18 atoms, 100 k-points, 1 k-point for the optics, 63 empty bands): 39 s on 16 vCPUs (AMD EPYC).", "Together these used 67 vCPU-minutes."]}}